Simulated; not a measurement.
{"material": "amorphous Si₀.₉Mg₀.₁O₁.₁₆N₀.₅ on GaN", "family": "amorphous insulators on GaN and silicon carbide", "design": {"channel": "GaN", "host": "Si", "guest": "Mg", "share": 0.1, "nitrogen": 0.3}, "what": "one periodic stack of amorphous Si₀.₉Mg₀.₁O₁.₁₆N₀.₅ and GaN(0001), with two interfaces", "formula": "Ga120Mg5H18N146O63Si44", "method": "Quenched from the melt with the learned potential PET-MAD, and partly relaxed in r²SCAN with the channel's inner planes held. The barriers use this stack's line-up, HSE06 edges for the channel, and dielectric-dependent PBE0 edges for the vibrating glass. The channel is two mirrored halves, whose backs are capped with hydrogen and face each other across a gap.", "check_against_measurements": {"summary": "Barriers for holes were compared with 18 photoemission values from three groups, mostly of simple oxides on GaN. A change of insulator within one group's values was 0.63 eV off, against 1.03 eV for predicting no change, but among the metal oxides alone it was hardly better than predicting no change. Barriers for electrons failed the same check (1.6 eV off, no better than no change), and oxynitrides, the interface's own dipole and the other properties are unchecked.", "properties": {"barrier for holes": {"bar": "missed, with an error in a change of 0.63 eV, where 0.5 was allowed and predicting no change gives 1.03", "least_change_taken_as_resolved": "0.65 eV"}}, "failed": {"barrier for electrons": "an error in a change of 1.63 eV, against a bar of 0.50 and 1.60 for predicting no change"}}, "known_limit": "Against 12 measured cases on GaN and SiC, ten of this method's conduction edges were within about 0.8 eV, as often high as low. MgO's was about 3 eV too low, and that of an oxide of Al and Ti 1.5 eV too high. So a change in the barrier for electrons between insulators was no better than predicting none.", "caveats": ["By our own rule, a cell is partly crystallised if its cations' strongest Bragg peak is over half a perfect crystal's. Glassy ones have 0.15 to 0.4 of it, and some lie between.", "The hybrid's gaps of these glasses can miss those of real films by about 2 eV either way. Silica's is 9.9 eV against a measured 8.9 (Afanas'ev and Stesmans, 2000), and MgO's barriers on GaN are 2.3 eV for holes and 0.1 for electrons, against a measured 1.2 and 2.8 (Supardan and colleagues, 2019)."], "against_photoemission": "This very pair wasn't compared. In the check's SiO₂ on GaN, the barrier for holes is within 0.1 eV of the median of 2 series of measurements (whose values span 1.2 eV). Nitrogen moves the valence edge, and this design may miss by another amount.", "quench_ps": 13.8, "partly_crystallised": false, "strongest_bragg_peak_of_the_cations": 0.312, "barriers_ev": {"electrons": 3.272, "holes": 0.222}, "r2scan_gap_at_one_k_point_ev": 0.233, "largest_force_left_ev_angstrom": 0.069, "structure_from_learned_potential": {"lattice_angstrom": [[9.567, 5.524, 0.0], [-9.567, 5.524, 0.0], [0.0, 0.0, 47.173]], "sites_fractional": [["Ga", 0.0035, 0.5182, 0.5959], ["Ga", 0.1765, 0.8451, 0.5924], ["Ga", 0.012, 0.006, 0.5931], ["Ga", 0.1746, 0.3354, 0.5989], ["Ga", 0.3411, 0.6712, 0.5968], ["Ga", 0.3536, 0.1912, 0.5973], ["Ga", 0.5005, 0.4905, 0.5936], ["Ga", 0.6679, 0.8344, 0.5922], ["Ga", 0.4994, 0.0122, 0.5961], ["Ga", 0.6782, 0.34, 0.5937], ["Ga", 0.8475, 0.6637, 0.5965], ["Ga", 0.8405, 0.1721, 0.5905], ["N", 0.1751, 0.6748, 0.5821], ["N", 0.336, 0.0124, 0.5806], ["N", 0.1787, 0.1761, 0.5813], ["N", 0.3358, 0.5035, 0.582], ["N", 0.4996, 0.8423, 0.5816], ["N", 0.5158, 0.3352, 0.578], ["N", 0.6746, 0.6642, 0.5833], ["N", 0.8401, 0.0041, 0.5812], ["N", 0.6721, 0.1672, 0.5812], ["N", 0.839, 0.5029, 0.5788], ["N", 0.0033, 0.8337, 0.5814], ["N", 0.0071, 0.3453, 0.5844], ["Ga", 0.1681, 0.6673, 0.5401], ["Ga", 0.334, 0.0027, 0.5396], ["Ga", 0.1701, 0.1693, 0.5402], ["Ga", 0.3329, 0.5003, 0.5405], ["Ga", 0.4981, 0.8343, 0.5401], ["Ga", 0.5009, 0.3323, 0.5384], ["Ga", 0.6678, 0.6646, 0.5404], ["Ga", 0.8343, 0.0001, 0.539], ["Ga", 0.6658, 0.1664, 0.5393], ["Ga", 0.8333, 0.5, 0.5388], ["Ga", 0.9997, 0.8324, 0.5396], ["Ga", 0.003, 0.3367, 0.5404], ["N", 0.0, 0.5, 0.5262], ["N", 0.1667, 0.8333, 0.5262], ["N", 0.0, 0.0, 0.5262], ["N", 0.1667, 0.3333, 0.5262], ["N", 0.3333, 0.6667, 0.5262], ["N", 0.3333, 0.1667, 0.5262], ["N", 0.5, 0.5, 0.5262], ["N", 0.6667, 0.8333, 0.5262], ["N", 0.5, 0.0, 0.5262], ["N", 0.6667, 0.3333, 0.5262], ["N", 0.8333, 0.6667, 0.5262], ["N", 0.8333, 0.1667, 0.5262], ["Ga", 0.0, 0.5, 0.4847], ["Ga", 0.1667, 0.8333, 0.4847], ["Ga", 0.0, 0.0, 0.4847], ["Ga", 0.1667, 0.3333, 0.4847], ["Ga", 0.3333, 0.6667, 0.4847], ["Ga", 0.3333, 0.1667, 0.4847], ["Ga", 0.5, 0.5, 0.4847], ["Ga", 0.6667, 0.8333, 0.4847], ["Ga", 0.5, 0.0, 0.4847], ["Ga", 0.6667, 0.3333, 0.4847], ["Ga", 0.8333, 0.6667, 0.4847], ["Ga", 0.8333, 0.1667, 0.4847], ["N", 0.1667, 0.6667, 0.4711], ["N", 0.3333, 1.0, 0.4711], ["N", 0.1667, 0.1667, 0.4711], ["N", 0.3333, 0.5, 0.4711], ["N", 0.5, 0.8333, 0.4711], ["N", 0.5, 0.3333, 0.4711], ["N", 0.6667, 0.6667, 0.4711], ["N", 0.8333, 1.0, 0.4711], ["N", 0.6667, 0.1667, 0.4711], ["N", 0.8333, 0.5, 0.4711], ["N", 0.0, 0.8333, 0.4711], ["N", 1.0, 0.3333, 0.4711], ["Ga", 0.1667, 0.6667, 0.4296], ["Ga", 0.3333, 1.0, 0.4296], ["Ga", 0.1667, 0.1667, 0.4296], ["Ga", 0.3333, 0.5, 0.4296], ["Ga", 0.5, 0.8333, 0.4296], ["Ga", 0.5, 0.3333, 0.4296], ["Ga", 0.6667, 0.6667, 0.4296], ["Ga", 0.8333, 1.0, 0.4296], ["Ga", 0.6667, 0.1667, 0.4296], ["Ga", 0.8333, 0.5, 0.4296], ["Ga", 0.0, 0.8333, 0.4296], ["Ga", 1.0, 0.3333, 0.4296], ["N", 0.0, 0.5, 0.416], ["N", 0.1667, 0.8333, 0.416], ["N", 0.0, 0.0, 0.416], ["N", 0.1667, 0.3333, 0.416], ["N", 0.3333, 0.6667, 0.416], ["N", 0.3333, 0.1667, 0.416], ["N", 0.5, 0.5, 0.416], ["N", 0.6667, 0.8333, 0.416], ["N", 0.5, 0.0, 0.416], ["N", 0.6667, 0.3333, 0.416], ["N", 0.8333, 0.6667, 0.416], ["N", 0.8333, 0.1667, 0.416], ["Ga", 0.0, 0.5, 0.3746], ["Ga", 0.1667, 0.8333, 0.3746], ["Ga", 0.0, 0.0, 0.3746], ["Ga", 0.1667, 0.3333, 0.3746], ["Ga", 0.3333, 0.6667, 0.3746], ["Ga", 0.3333, 0.1667, 0.3746], ["Ga", 0.5, 0.5, 0.3746], ["Ga", 0.6667, 0.8333, 0.3746], ["Ga", 0.5, 0.0, 0.3746], ["Ga", 0.6667, 0.3333, 0.3746], ["Ga", 0.8333, 0.6667, 0.3746], ["Ga", 0.8333, 0.1667, 0.3746], ["N", 0.1667, 0.6667, 0.361], ["N", 0.3333, 1.0, 0.361], ["N", 0.1667, 0.1667, 0.361], ["N", 0.3333, 0.5, 0.361], ["N", 0.5, 0.8333, 0.361], ["N", 0.5, 0.3333, 0.361], ["N", 0.6667, 0.6667, 0.361], ["N", 0.8333, 1.0, 0.361], ["N", 0.6667, 0.1667, 0.361], ["N", 0.8333, 0.5, 0.361], ["N", 0.0, 0.8333, 0.361], ["N", 1.0, 0.3333, 0.361], ["H", 0.3333, 1.0, 0.3394], ["H", 0.1667, 0.1667, 0.3394], ["H", 0.3333, 0.5, 0.3394], ["H", 0.5, 0.8333, 0.3394], ["H", 0.6667, 0.6667, 0.3394], ["H", 0.6667, 0.1667, 0.3394], ["H", 0.8333, 0.5, 0.3394], ["H", 0.0, 0.8333, 0.3394], ["H", 1.0, 0.3333, 0.3394], ["Ga", 0.0067, 0.5032, 0.0009], ["Ga", 0.1657, 0.8309, 0.0025], ["Ga", 0.0099, 0.0029, 0.9939], ["Ga", 0.1559, 0.3248, 0.0041], ["Ga", 0.3326, 0.6653, 0.0058], ["Ga", 0.3306, 0.1618, 0.0], ["Ga", 0.4825, 0.489, 0.9945], ["Ga", 0.6666, 0.8319, 0.0056], ["Ga", 0.4934, 0.9937, 0.9941], ["Ga", 0.6673, 0.3281, 0.0052], ["Ga", 0.8302, 0.6625, 0.9977], ["Ga", 0.8315, 0.1707, 0.0023], ["N", 0.1661, 0.6673, 0.0166], ["N", 0.3363, 0.9982, 0.0133], ["N", 0.1652, 0.1597, 0.0142], ["N", 0.3291, 0.492, 0.0142], ["N", 0.5041, 0.8387, 0.0141], ["N", 0.5004, 0.3345, 0.0114], ["N", 0.6567, 0.657, 0.0101], ["N", 0.838, 0.0003, 0.0103], ["N", 0.6543, 0.1555, 0.0135], ["N", 0.8331, 0.4984, 0.0127], ["N", 0.9938, 0.831, 0.0129], ["N", 0.9947, 0.3344, 0.0174], ["Ga", 0.1654, 0.6665, 0.0567], ["Ga", 0.3348, 0.9999, 0.0545], ["Ga", 0.1657, 0.164, 0.055], ["Ga", 0.3333, 0.4979, 0.0555], ["Ga", 0.5003, 0.8361, 0.0558], ["Ga", 0.4985, 0.3337, 0.0546], ["Ga", 0.6652, 0.6631, 0.0544], ["Ga", 0.8372, 0.0018, 0.0546], ["Ga", 0.664, 0.1633, 0.0553], ["Ga", 0.8352, 0.5011, 0.0551], ["Ga", 0.9993, 0.8341, 0.0541], ["Ga", 0.9998, 0.3344, 0.0569], ["N", 0.0, 0.5, 0.0686], ["N", 0.1667, 0.8333, 0.0686], ["N", 0.0, 0.0, 0.0686], ["N", 0.1667, 0.3333, 0.0686], ["N", 0.3333, 0.6667, 0.0686], ["N", 0.3333, 0.1667, 0.0686], ["N", 0.5, 0.5, 0.0686], ["N", 0.6667, 0.8333, 0.0686], ["N", 0.5, 0.0, 0.0686], ["N", 0.6667, 0.3333, 0.0686], ["N", 0.8333, 0.6667, 0.0686], ["N", 0.8333, 0.1667, 0.0686], ["Ga", 0.0, 0.5, 0.1101], ["Ga", 0.1667, 0.8333, 0.1101], ["Ga", 0.0, 0.0, 0.1101], ["Ga", 0.1667, 0.3333, 0.1101], ["Ga", 0.3333, 0.6667, 0.1101], ["Ga", 0.3333, 0.1667, 0.1101], ["Ga", 0.5, 0.5, 0.1101], ["Ga", 0.6667, 0.8333, 0.1101], ["Ga", 0.5, 0.0, 0.1101], ["Ga", 0.6667, 0.3333, 0.1101], ["Ga", 0.8333, 0.6667, 0.1101], ["Ga", 0.8333, 0.1667, 0.1101], ["N", 0.1667, 0.6667, 0.1237], ["N", 0.3333, 1.0, 0.1237], ["N", 0.1667, 0.1667, 0.1237], ["N", 0.3333, 0.5, 0.1237], ["N", 0.5, 0.8333, 0.1237], ["N", 0.5, 0.3333, 0.1237], ["N", 0.6667, 0.6667, 0.1237], ["N", 0.8333, 1.0, 0.1237], ["N", 0.6667, 0.1667, 0.1237], ["N", 0.8333, 0.5, 0.1237], ["N", 0.0, 0.8333, 0.1237], ["N", 1.0, 0.3333, 0.1237], ["Ga", 0.1667, 0.6667, 0.1652], ["Ga", 0.3333, 1.0, 0.1652], ["Ga", 0.1667, 0.1667, 0.1652], ["Ga", 0.3333, 0.5, 0.1652], ["Ga", 0.5, 0.8333, 0.1652], ["Ga", 0.5, 0.3333, 0.1652], ["Ga", 0.6667, 0.6667, 0.1652], ["Ga", 0.8333, 1.0, 0.1652], ["Ga", 0.6667, 0.1667, 0.1652], ["Ga", 0.8333, 0.5, 0.1652], ["Ga", 0.0, 0.8333, 0.1652], ["Ga", 1.0, 0.3333, 0.1652], ["N", 0.0, 0.5, 0.1787], ["N", 0.1667, 0.8333, 0.1787], ["N", 0.0, 0.0, 0.1787], ["N", 0.1667, 0.3333, 0.1787], ["N", 0.3333, 0.6667, 0.1787], ["N", 0.3333, 0.1667, 0.1787], ["N", 0.5, 0.5, 0.1787], ["N", 0.6667, 0.8333, 0.1787], ["N", 0.5, 0.0, 0.1787], ["N", 0.6667, 0.3333, 0.1787], ["N", 0.8333, 0.6667, 0.1787], ["N", 0.8333, 0.1667, 0.1787], ["Ga", 0.0, 0.5, 0.2202], ["Ga", 0.1667, 0.8333, 0.2202], ["Ga", 0.0, 0.0, 0.2202], ["Ga", 0.1667, 0.3333, 0.2202], ["Ga", 0.3333, 0.6667, 0.2202], ["Ga", 0.3333, 0.1667, 0.2202], ["Ga", 0.5, 0.5, 0.2202], ["Ga", 0.6667, 0.8333, 0.2202], ["Ga", 0.5, 0.0, 0.2202], ["Ga", 0.6667, 0.3333, 0.2202], ["Ga", 0.8333, 0.6667, 0.2202], ["Ga", 0.8333, 0.1667, 0.2202], ["N", 0.1667, 0.6667, 0.2338], ["N", 0.3333, 1.0, 0.2338], ["N", 0.1667, 0.1667, 0.2338], ["N", 0.3333, 0.5, 0.2338], ["N", 0.5, 0.8333, 0.2338], ["N", 0.5, 0.3333, 0.2338], ["N", 0.6667, 0.6667, 0.2338], ["N", 0.8333, 1.0, 0.2338], ["N", 0.6667, 0.1667, 0.2338], ["N", 0.8333, 0.5, 0.2338], ["N", 0.0, 0.8333, 0.2338], ["N", 1.0, 0.3333, 0.2338], ["H", 0.3333, 1.0, 0.2554], ["H", 0.1667, 0.1667, 0.2554], ["H", 0.3333, 0.5, 0.2554], ["H", 0.5, 0.8333, 0.2554], ["H", 0.6667, 0.6667, 0.2554], ["H", 0.6667, 0.1667, 0.2554], ["H", 0.8333, 0.5, 0.2554], ["H", 0.0, 0.8333, 0.2554], ["H", 1.0, 0.3333, 0.2554], ["N", 0.4681, 0.9718, 0.9523], ["O", 0.8664, 0.121, 0.8162], ["Mg", 0.9443, 0.515, 0.8036], ["Si", 0.0346, 0.1308, 0.6498], ["O", 0.3042, 0.2534, 0.8636], ["Si", 0.7914, 0.0992, 0.8845], ["Si", 0.6566, 0.7625, 0.6572], ["O", 0.4307, 0.8062, 0.8365], ["O", 0.4882, 0.32, 0.823], ["Si", 0.3449, 0.9748, 0.6554], ["Si", 0.2999, 0.6881, 0.6663], ["Si", 0.7721, 0.0482, 0.7398], ["O", 0.639, 0.8882, 0.8036], ["Mg", 0.207, 0.499, 0.81], ["N", 0.2033, 0.2361, 0.9209], ["Si", 0.4111, 0.2313, 0.694], ["Si", 0.4687, 0.789, 0.8025], ["O", 0.3764, 0.8452, 0.7857], ["O", 0.6146, 0.2059, 0.9196], ["O", 0.7825, 0.3652, 0.7303], ["O", 0.476, 0.726, 0.8836], ["O", 0.1262, 0.285, 0.6364], ["O", 0.9823, 0.7338, 0.9141], ["N", 0.3755, 0.3665, 0.6882], ["N", 0.1124, 0.8175, 0.7665], ["O", 0.7854, 0.467, 0.912], ["Si", 0.0657, 0.2372, 0.9035], ["Si", 0.8497, 0.4606, 0.6541], ["O", 0.7925, 0.7098, 0.7607], ["N", 0.4298, 0.6247, 0.7906], ["Si", 0.5167, 0.8685, 0.8666], ["Si", 0.217, 0.6049, 0.9484], ["O", 0.2922, 0.1155, 0.7722], ["O", 0.8413, 0.3121, 0.7829], ["O", 0.624, 0.8153, 0.6288], ["O", 0.3205, 0.6406, 0.6354], ["N", 0.6921, 0.9777, 0.859], ["Si", 0.0303, 0.7034, 0.8816], ["Si", 0.2101, 0.5686, 0.7242], ["O", 0.7059, 0.0356, 0.9145], ["N", 0.8931, 0.6729, 0.8076], ["O", 0.262, 0.7166, 0.7398], ["O", 0.0037, 0.9512, 0.7772], ["O", 0.2019, 0.8644, 0.6349], ["O", 0.4284, 0.2352, 0.7277], ["N", 0.4603, 0.9536, 0.891], ["Si", 0.4131, 0.5348, 0.7602], ["O", 0.3993, 0.4621, 0.8953], ["O", 0.656, 0.6189, 0.8426], ["N", 0.8411, 0.5497, 0.6851], ["N", 0.8591, 0.6728, 0.9584], ["O", 0.0732, 0.1002, 0.6814], ["Si", 0.333, 0.4119, 0.9281], ["O", 0.5824, 0.3147, 0.8739], ["N", 0.4669, 0.0876, 0.6321], ["O", 0.6649, 0.1022, 0.7496], ["O", 0.326, 0.1638, 0.9618], ["Si", 0.7016, 0.318, 0.8947], ["Si", 0.8014, 0.612, 0.9246], ["O", 0.3508, 0.6811, 0.9682], ["N", 0.5314, 0.6049, 0.7317], ["O", 0.0394, 0.0119, 0.6307], ["O", 0.0118, 0.448, 0.8348], ["O", 0.3415, 0.4925, 0.8406], ["O", 0.9043, 0.1298, 0.7604], ["N", 0.0342, 0.8254, 0.6788], ["Si", 0.8589, 0.7103, 0.6832], ["O", 0.6949, 0.6497, 0.912], ["N", 0.2639, 0.9962, 0.9169], ["O", 0.826, 0.2415, 0.9676], ["O", 0.6751, 0.8796, 0.6802], ["Si", 0.7164, 0.2641, 0.7576], ["Si", 0.1474, 0.9861, 0.7595], ["Si", 0.7053, 0.7387, 0.7364], ["Si", 0.7645, 0.9632, 0.8268], ["O", 0.0779, 0.2618, 0.9694], ["N", 0.0577, 0.4989, 0.9625], ["Si", 0.4356, 0.4346, 0.6556], ["O", 0.2499, 0.7292, 0.9239], ["Si", 0.6088, 0.2061, 0.6527], ["N", 0.9519, 0.6102, 0.6304], ["O", 0.4291, 0.3988, 0.7714], ["N", 0.3149, 0.5981, 0.6949], ["N", 0.1633, 0.8172, 0.9631], ["Si", 0.3177, 0.9725, 0.8834], ["O", 0.8228, 0.1016, 0.7079], ["O", 0.0463, 0.5612, 0.8839], ["O", 0.043, 0.4961, 0.7211], ["N", 0.0437, 0.9766, 0.9531], ["O", 0.1316, 0.0071, 0.7259], ["N", 0.1285, 0.3675, 0.8775], ["O", 0.7962, 0.7574, 0.7086], ["Si", 0.7585, 0.051, 0.6765], ["O", 0.1854, 0.822, 0.8727], ["O", 0.4318, 0.452, 0.9556], ["Si", 0.5634, 0.0402, 0.9213], ["Si", 0.4428, 0.2445, 0.8523], ["O", 0.1389, 0.6529, 0.6701], ["Si", 0.2199, 0.7486, 0.7709], ["O", 0.9067, 0.6967, 0.8631], ["Mg", 0.4972, 0.4974, 0.8155], ["O", 0.8444, 0.874, 0.8324], ["O", 0.7897, 0.7363, 0.6542], ["Si", 0.9923, 0.4045, 0.867], ["N", 0.7153, 0.3462, 0.6327], ["Mg", 0.5817, 0.6279, 0.8805], ["Si", 0.0184, 0.8107, 0.9486], ["O", 0.9407, 0.1002, 0.8878], ["Si", 0.2067, 0.0958, 0.9377], ["O", 0.8715, 0.0948, 0.6511], ["Si", 0.9365, 0.2243, 0.7886], ["O", 0.1369, 0.6102, 0.79], ["O", 0.702, 0.8809, 0.7429], ["N", 0.8936, 0.3595, 0.6733], ["N", 0.8239, 0.276, 0.8789], ["O", 0.5847, 0.2736, 0.7706], ["Si", 0.1276, 0.9943, 0.6914], ["O", 0.6499, 0.1, 0.6678], ["O", 0.2632, 0.478, 0.7436], ["Si", 0.2977, 0.8874, 0.9399], ["N", 0.5285, 0.6001, 0.668], ["Si", 0.8944, 0.439, 0.7037], ["Si", 0.8221, 0.7134, 0.835], ["Si", 0.2876, 0.3881, 0.8666], ["Mg", 0.2736, 0.6234, 0.8915], ["Si", 0.0731, 0.735, 0.654], ["N", 0.2987, 0.0641, 0.6799], ["O", 0.9791, 0.2878, 0.9227], ["O", 0.0954, 0.3238, 0.7935], ["Si", 0.9841, 0.3234, 0.9555], ["N", 0.4152, 0.3638, 0.6249], ["O", 0.3669, 0.0751, 0.8565], ["O", 0.3819, 0.8612, 0.6693], ["Si", 0.4339, 0.256, 0.7617], ["Si", 0.4378, 0.5462, 0.6999], ["O", 0.2517, 0.5051, 0.9276], ["O", 0.556, 0.2695, 0.6782], ["Si", 0.9423, 0.7786, 0.7791]]}, "structure_after_r2scan": {"lattice_angstrom": [[9.567, 5.524, 0.0], [-9.567, 5.524, 0.0], [0.0, 0.0, 47.173]], "sites_fractional": [["Ga", 0.0022, 0.5179, 0.5962], ["Ga", 0.175, 0.8446, 0.5927], ["Ga", 0.011, 0.0062, 0.5933], ["Ga", 0.1753, 0.3351, 0.5991], ["Ga", 0.3398, 0.6714, 0.5968], ["Ga", 0.3547, 0.1898, 0.5986], ["Ga", 0.4992, 0.4909, 0.5939], ["Ga", 0.667, 0.8342, 0.5924], ["Ga", 0.4973, 0.0127, 0.5961], ["Ga", 0.6773, 0.3413, 0.5936], ["Ga", 0.847, 0.6636, 0.597], ["Ga", 0.8395, 0.1714, 0.5916], ["N", 0.1735, 0.6746, 0.5822], ["N", 0.3343, 0.0106, 0.5804], ["N", 0.1792, 0.1754, 0.5816], ["N", 0.335, 0.5042, 0.5819], ["N", 0.4989, 0.8426, 0.5816], ["N", 0.5134, 0.3348, 0.5783], ["N", 0.6738, 0.664, 0.5832], ["N", 0.8389, 0.0039, 0.5812], ["N", 0.6713, 0.1675, 0.5815], ["N", 0.8388, 0.5033, 0.5787], ["N", 0.0027, 0.8341, 0.5815], ["N", 0.0061, 0.3445, 0.5844], ["Ga", 0.1679, 0.6673, 0.5403], ["Ga", 0.3337, 0.0025, 0.5397], ["Ga", 0.1706, 0.1695, 0.5407], ["Ga", 0.3327, 0.5002, 0.5407], ["Ga", 0.4979, 0.8345, 0.5403], ["Ga", 0.5005, 0.3321, 0.5388], ["Ga", 0.6679, 0.6643, 0.5407], ["Ga", 0.8343, 0.0003, 0.5393], ["Ga", 0.6659, 0.1663, 0.5397], ["Ga", 0.8334, 0.5002, 0.5388], ["Ga", 0.9995, 0.8324, 0.5399], ["Ga", 0.0028, 0.3367, 0.5409], ["N", 0.0, 0.5, 0.5262], ["N", 0.1667, 0.8333, 0.5262], ["N", 0.0, 0.0, 0.5262], ["N", 0.1667, 0.3333, 0.5262], ["N", 0.3333, 0.6667, 0.5262], ["N", 0.3333, 0.1667, 0.5262], ["N", 0.5, 0.5, 0.5262], ["N", 0.6667, 0.8333, 0.5262], ["N", 0.5, 0.0, 0.5262], ["N", 0.6667, 0.3333, 0.5262], ["N", 0.8333, 0.6667, 0.5262], ["N", 0.8333, 0.1667, 0.5262], ["Ga", 0.0, 0.5, 0.4847], ["Ga", 0.1667, 0.8333, 0.4847], ["Ga", 0.0, 0.0, 0.4847], ["Ga", 0.1667, 0.3333, 0.4847], ["Ga", 0.3333, 0.6667, 0.4847], ["Ga", 0.3333, 0.1667, 0.4847], ["Ga", 0.5, 0.5, 0.4847], ["Ga", 0.6667, 0.8333, 0.4847], ["Ga", 0.5, 0.0, 0.4847], ["Ga", 0.6667, 0.3333, 0.4847], ["Ga", 0.8333, 0.6667, 0.4847], ["Ga", 0.8333, 0.1667, 0.4847], ["N", 0.1667, 0.6667, 0.4711], ["N", 0.3333, 1.0, 0.4711], ["N", 0.1667, 0.1667, 0.4711], ["N", 0.3333, 0.5, 0.4711], ["N", 0.5, 0.8333, 0.4711], ["N", 0.5, 0.3333, 0.4711], ["N", 0.6667, 0.6667, 0.4711], ["N", 0.8333, 1.0, 0.4711], ["N", 0.6667, 0.1667, 0.4711], ["N", 0.8333, 0.5, 0.4711], ["N", 0.0, 0.8333, 0.4711], ["N", 1.0, 0.3333, 0.4711], ["Ga", 0.1667, 0.6667, 0.4296], ["Ga", 0.3333, 1.0, 0.4296], ["Ga", 0.1667, 0.1667, 0.4296], ["Ga", 0.3333, 0.5, 0.4296], ["Ga", 0.5, 0.8333, 0.4296], ["Ga", 0.5, 0.3333, 0.4296], ["Ga", 0.6667, 0.6667, 0.4296], ["Ga", 0.8333, 1.0, 0.4296], ["Ga", 0.6667, 0.1667, 0.4296], ["Ga", 0.8333, 0.5, 0.4296], ["Ga", 0.0, 0.8333, 0.4296], ["Ga", 1.0, 0.3333, 0.4296], ["N", 0.0, 0.5, 0.416], ["N", 0.1667, 0.8333, 0.416], ["N", 0.0, 0.0, 0.416], ["N", 0.1667, 0.3333, 0.416], ["N", 0.3333, 0.6667, 0.416], ["N", 0.3333, 0.1667, 0.416], ["N", 0.5, 0.5, 0.416], ["N", 0.6667, 0.8333, 0.416], ["N", 0.5, 0.0, 0.416], ["N", 0.6667, 0.3333, 0.416], ["N", 0.8333, 0.6667, 0.416], ["N", 0.8333, 0.1667, 0.416], ["Ga", 0.0, 0.5, 0.3746], ["Ga", 0.1667, 0.8333, 0.3746], ["Ga", 0.0, 0.0, 0.3746], ["Ga", 0.1667, 0.3333, 0.3746], ["Ga", 0.3333, 0.6667, 0.3746], ["Ga", 0.3333, 0.1667, 0.3746], ["Ga", 0.5, 0.5, 0.3746], ["Ga", 0.6667, 0.8333, 0.3746], ["Ga", 0.5, 0.0, 0.3746], ["Ga", 0.6667, 0.3333, 0.3746], ["Ga", 0.8333, 0.6667, 0.3746], ["Ga", 0.8333, 0.1667, 0.3746], ["N", 0.1667, 0.6667, 0.361], ["N", 0.3333, 1.0, 0.361], ["N", 0.1667, 0.1667, 0.361], ["N", 0.3333, 0.5, 0.361], ["N", 0.5, 0.8333, 0.361], ["N", 0.5, 0.3333, 0.361], ["N", 0.6667, 0.6667, 0.361], ["N", 0.8333, 1.0, 0.361], ["N", 0.6667, 0.1667, 0.361], ["N", 0.8333, 0.5, 0.361], ["N", 0.0, 0.8333, 0.361], ["N", 1.0, 0.3333, 0.361], ["H", 0.3333, 1.0, 0.3394], ["H", 0.1667, 0.1667, 0.3394], ["H", 0.3333, 0.5, 0.3394], ["H", 0.5, 0.8333, 0.3394], ["H", 0.6667, 0.6667, 0.3394], ["H", 0.6667, 0.1667, 0.3394], ["H", 0.8333, 0.5, 0.3394], ["H", 0.0, 0.8333, 0.3394], ["H", 1.0, 0.3333, 0.3394], ["Ga", 0.0053, 0.503, 0.0006], ["Ga", 0.1628, 0.8299, 0.0019], ["Ga", 0.007, 0.0014, 0.9934], ["Ga", 0.1523, 0.3227, 0.0035], ["Ga", 0.3304, 0.6641, 0.005], ["Ga", 0.3285, 0.1612, 0.9994], ["Ga", 0.4792, 0.4872, 0.9942], ["Ga", 0.6641, 0.8309, 0.0049], ["Ga", 0.4897, 0.9924, 0.9936], ["Ga", 0.6667, 0.3272, 0.0043], ["Ga", 0.8275, 0.6613, 0.9974], ["Ga", 0.8288, 0.1704, 0.0021], ["N", 0.1649, 0.6671, 0.0165], ["N", 0.3335, 0.9975, 0.013], ["N", 0.1631, 0.1589, 0.014], ["N", 0.3261, 0.4906, 0.0139], ["N", 0.5015, 0.8374, 0.0138], ["N", 0.499, 0.3334, 0.0112], ["N", 0.6542, 0.6561, 0.0103], ["N", 0.8355, 0.9999, 0.0104], ["N", 0.6514, 0.154, 0.0136], ["N", 0.8317, 0.4977, 0.0128], ["N", 0.9914, 0.8301, 0.0128], ["N", 0.9925, 0.3339, 0.0174], ["Ga", 0.1654, 0.6667, 0.0564], ["Ga", 0.3345, 0.9997, 0.0542], ["Ga", 0.1655, 0.164, 0.0547], ["Ga", 0.3328, 0.4977, 0.0551], ["Ga", 0.4999, 0.836, 0.0554], ["Ga", 0.4984, 0.3335, 0.0542], ["Ga", 0.6648, 0.663, 0.0541], ["Ga", 0.8369, 0.0016, 0.0543], ["Ga", 0.6635, 0.1633, 0.0551], ["Ga", 0.8349, 0.5009, 0.0549], ["Ga", 0.9989, 0.8339, 0.0539], ["Ga", 0.9998, 0.3345, 0.0567], ["N", 0.0, 0.5, 0.0686], ["N", 0.1667, 0.8333, 0.0686], ["N", 0.0, 0.0, 0.0686], ["N", 0.1667, 0.3333, 0.0686], ["N", 0.3333, 0.6667, 0.0686], ["N", 0.3333, 0.1667, 0.0686], ["N", 0.5, 0.5, 0.0686], ["N", 0.6667, 0.8333, 0.0686], ["N", 0.5, 0.0, 0.0686], ["N", 0.6667, 0.3333, 0.0686], ["N", 0.8333, 0.6667, 0.0686], ["N", 0.8333, 0.1667, 0.0686], ["Ga", 0.0, 0.5, 0.1101], ["Ga", 0.1667, 0.8333, 0.1101], ["Ga", 0.0, 0.0, 0.1101], ["Ga", 0.1667, 0.3333, 0.1101], ["Ga", 0.3333, 0.6667, 0.1101], ["Ga", 0.3333, 0.1667, 0.1101], ["Ga", 0.5, 0.5, 0.1101], ["Ga", 0.6667, 0.8333, 0.1101], ["Ga", 0.5, 0.0, 0.1101], ["Ga", 0.6667, 0.3333, 0.1101], ["Ga", 0.8333, 0.6667, 0.1101], ["Ga", 0.8333, 0.1667, 0.1101], ["N", 0.1667, 0.6667, 0.1237], ["N", 0.3333, 1.0, 0.1237], ["N", 0.1667, 0.1667, 0.1237], ["N", 0.3333, 0.5, 0.1237], ["N", 0.5, 0.8333, 0.1237], ["N", 0.5, 0.3333, 0.1237], ["N", 0.6667, 0.6667, 0.1237], ["N", 0.8333, 1.0, 0.1237], ["N", 0.6667, 0.1667, 0.1237], ["N", 0.8333, 0.5, 0.1237], ["N", 0.0, 0.8333, 0.1237], ["N", 1.0, 0.3333, 0.1237], ["Ga", 0.1667, 0.6667, 0.1652], ["Ga", 0.3333, 1.0, 0.1652], ["Ga", 0.1667, 0.1667, 0.1652], ["Ga", 0.3333, 0.5, 0.1652], ["Ga", 0.5, 0.8333, 0.1652], ["Ga", 0.5, 0.3333, 0.1652], ["Ga", 0.6667, 0.6667, 0.1652], ["Ga", 0.8333, 1.0, 0.1652], ["Ga", 0.6667, 0.1667, 0.1652], ["Ga", 0.8333, 0.5, 0.1652], ["Ga", 0.0, 0.8333, 0.1652], ["Ga", 1.0, 0.3333, 0.1652], ["N", 0.0, 0.5, 0.1787], ["N", 0.1667, 0.8333, 0.1787], ["N", 0.0, 0.0, 0.1787], ["N", 0.1667, 0.3333, 0.1787], ["N", 0.3333, 0.6667, 0.1787], ["N", 0.3333, 0.1667, 0.1787], ["N", 0.5, 0.5, 0.1787], ["N", 0.6667, 0.8333, 0.1787], ["N", 0.5, 0.0, 0.1787], ["N", 0.6667, 0.3333, 0.1787], ["N", 0.8333, 0.6667, 0.1787], ["N", 0.8333, 0.1667, 0.1787], ["Ga", 0.0, 0.5, 0.2202], ["Ga", 0.1667, 0.8333, 0.2202], ["Ga", 0.0, 0.0, 0.2202], ["Ga", 0.1667, 0.3333, 0.2202], ["Ga", 0.3333, 0.6667, 0.2202], ["Ga", 0.3333, 0.1667, 0.2202], ["Ga", 0.5, 0.5, 0.2202], ["Ga", 0.6667, 0.8333, 0.2202], ["Ga", 0.5, 0.0, 0.2202], ["Ga", 0.6667, 0.3333, 0.2202], ["Ga", 0.8333, 0.6667, 0.2202], ["Ga", 0.8333, 0.1667, 0.2202], ["N", 0.1667, 0.6667, 0.2338], ["N", 0.3333, 1.0, 0.2338], ["N", 0.1667, 0.1667, 0.2338], ["N", 0.3333, 0.5, 0.2338], ["N", 0.5, 0.8333, 0.2338], ["N", 0.5, 0.3333, 0.2338], ["N", 0.6667, 0.6667, 0.2338], ["N", 0.8333, 1.0, 0.2338], ["N", 0.6667, 0.1667, 0.2338], ["N", 0.8333, 0.5, 0.2338], ["N", 0.0, 0.8333, 0.2338], ["N", 1.0, 0.3333, 0.2338], ["H", 0.3333, 1.0, 0.2554], ["H", 0.1667, 0.1667, 0.2554], ["H", 0.3333, 0.5, 0.2554], ["H", 0.5, 0.8333, 0.2554], ["H", 0.6667, 0.6667, 0.2554], ["H", 0.6667, 0.1667, 0.2554], ["H", 0.8333, 0.5, 0.2554], ["H", 0.0, 0.8333, 0.2554], ["H", 1.0, 0.3333, 0.2554], ["N", 0.4614, 0.9705, 0.952], ["O", 0.8581, 0.1179, 0.8159], ["Mg", 0.938, 0.5154, 0.8037], ["Si", 0.0276, 0.1306, 0.65], ["O", 0.2953, 0.2495, 0.8635], ["Si", 0.7828, 0.0968, 0.8843], ["Si", 0.652, 0.7639, 0.6576], ["O", 0.4215, 0.8026, 0.8369], ["O", 0.4761, 0.3167, 0.8226], ["Si", 0.3378, 0.978, 0.6554], ["Si", 0.2951, 0.6908, 0.6663], ["Si", 0.7644, 0.0508, 0.7396], ["O", 0.63, 0.8856, 0.8037], ["Mg", 0.1987, 0.4978, 0.8101], ["N", 0.1949, 0.2329, 0.921], ["Si", 0.405, 0.2328, 0.6945], ["Si", 0.4599, 0.7871, 0.8028], ["O", 0.3692, 0.8446, 0.786], ["O", 0.6049, 0.2039, 0.919], ["O", 0.7775, 0.3665, 0.7307], ["O", 0.4689, 0.724, 0.8841], ["O", 0.122, 0.2836, 0.6363], ["O", 0.975, 0.7312, 0.9138], ["N", 0.3711, 0.3687, 0.6886], ["N", 0.106, 0.8186, 0.7668], ["O", 0.7769, 0.4649, 0.9115], ["Si", 0.057, 0.2339, 0.9035], ["Si", 0.8429, 0.4613, 0.6545], ["O", 0.7874, 0.7135, 0.7611], ["N", 0.4206, 0.6231, 0.7908], ["Si", 0.5088, 0.8655, 0.8667], ["Si", 0.2124, 0.6038, 0.9479], ["O", 0.2868, 0.1163, 0.7723], ["O", 0.8354, 0.3117, 0.7832], ["O", 0.6189, 0.8119, 0.6286], ["O", 0.3162, 0.6437, 0.6352], ["N", 0.6835, 0.9755, 0.8589], ["Si", 0.0224, 0.7001, 0.8812], ["Si", 0.2049, 0.5714, 0.7243], ["O", 0.6978, 0.0339, 0.9143], ["N", 0.8866, 0.6733, 0.8078], ["O", 0.2558, 0.7188, 0.7399], ["O", 0.998, 0.9533, 0.7776], ["O", 0.1951, 0.8666, 0.6348], ["O", 0.4249, 0.2353, 0.728], ["N", 0.4513, 0.9508, 0.891], ["Si", 0.4063, 0.5355, 0.7603], ["O", 0.392, 0.4581, 0.8953], ["O", 0.647, 0.6157, 0.8426], ["N", 0.8369, 0.5522, 0.6853], ["N", 0.8531, 0.6689, 0.9582], ["O", 0.064, 0.0995, 0.6818], ["Si", 0.3258, 0.4087, 0.928], ["O", 0.5749, 0.3134, 0.8732], ["N", 0.4574, 0.0926, 0.6314], ["O", 0.6565, 0.1037, 0.7496], ["O", 0.3203, 0.1609, 0.9614], ["Si", 0.6931, 0.3158, 0.8941], ["Si", 0.7945, 0.6103, 0.9241], ["O", 0.3465, 0.6802, 0.9676], ["N", 0.5263, 0.6078, 0.7321], ["O", 0.0306, 0.0105, 0.631], ["O", 0.0055, 0.4476, 0.8349], ["O", 0.3329, 0.4914, 0.8411], ["O", 0.898, 0.1326, 0.7599], ["N", 0.0281, 0.8271, 0.679], ["Si", 0.8528, 0.7117, 0.6838], ["O", 0.6892, 0.6504, 0.9119], ["N", 0.2552, 0.9925, 0.9166], ["O", 0.8196, 0.2438, 0.9679], ["O", 0.6706, 0.8837, 0.6796], ["Si", 0.7108, 0.2658, 0.758], ["Si", 0.1412, 0.9869, 0.76], ["Si", 0.6994, 0.7415, 0.7369], ["Si", 0.7557, 0.9606, 0.8268], ["O", 0.0678, 0.2571, 0.9694], ["N", 0.0536, 0.4976, 0.9623], ["Si", 0.4338, 0.4379, 0.6563], ["O", 0.2443, 0.7265, 0.9233], ["Si", 0.6023, 0.2094, 0.6526], ["N", 0.9477, 0.6112, 0.6302], ["O", 0.4217, 0.3988, 0.7711], ["N", 0.3103, 0.6021, 0.6948], ["N", 0.1568, 0.8122, 0.9626], ["Si", 0.3095, 0.97, 0.883], ["O", 0.8128, 0.105, 0.7076], ["O", 0.0398, 0.5591, 0.884], ["O", 0.0382, 0.4982, 0.7208], ["N", 0.0382, 0.973, 0.9531], ["O", 0.1249, 0.0078, 0.7263], ["N", 0.1198, 0.3637, 0.8775], ["O", 0.7892, 0.7601, 0.7087], ["Si", 0.7517, 0.0547, 0.6761], ["O", 0.176, 0.8206, 0.8721], ["O", 0.425, 0.4496, 0.9555], ["Si", 0.5556, 0.0387, 0.9209], ["Si", 0.4341, 0.2418, 0.8519], ["O", 0.1338, 0.6544, 0.6696], ["Si", 0.213, 0.749, 0.7712], ["O", 0.8965, 0.6907, 0.8632], ["Mg", 0.4882, 0.4962, 0.8155], ["O", 0.835, 0.8711, 0.8325], ["O", 0.7839, 0.7362, 0.6545], ["Si", 0.9842, 0.4017, 0.867], ["N", 0.709, 0.3497, 0.6325], ["Mg", 0.5744, 0.6261, 0.8804], ["Si", 0.0121, 0.8071, 0.9482], ["O", 0.9317, 0.0972, 0.8879], ["Si", 0.2001, 0.0929, 0.9375], ["O", 0.8652, 0.098, 0.6505], ["Si", 0.9297, 0.2234, 0.7887], ["O", 0.1291, 0.6086, 0.7897], ["O", 0.6955, 0.8839, 0.7427], ["N", 0.8822, 0.3577, 0.6735], ["N", 0.8154, 0.2735, 0.8787], ["O", 0.5803, 0.2772, 0.7709], ["Si", 0.1208, 0.9955, 0.692], ["O", 0.6403, 0.0978, 0.6658], ["O", 0.2581, 0.4793, 0.743], ["Si", 0.2914, 0.8841, 0.9393], ["N", 0.5234, 0.6031, 0.6685], ["Si", 0.8882, 0.4387, 0.7038], ["Si", 0.8132, 0.7108, 0.835], ["Si", 0.279, 0.3841, 0.8666], ["Mg", 0.2661, 0.6181, 0.8907], ["Si", 0.0665, 0.7364, 0.6543], ["N", 0.2914, 0.0667, 0.6798], ["O", 0.9711, 0.2854, 0.9228], ["O", 0.0887, 0.322, 0.7937], ["Si", 0.9773, 0.3223, 0.9553], ["N", 0.4118, 0.3681, 0.6253], ["O", 0.3599, 0.0725, 0.8561], ["O", 0.376, 0.8645, 0.6686], ["Si", 0.4283, 0.2569, 0.762], ["Si", 0.4317, 0.5484, 0.7005], ["O", 0.2449, 0.502, 0.9274], ["O", 0.5489, 0.2704, 0.6782], ["Si", 0.9367, 0.7807, 0.7796]]}, "definitions": "The barrier for holes is the channel's valence edge less the insulator's, and that for electrons is the insulator's conduction edge less the channel's. By our own rule, the glass's valence edge passes over one filled level for every 20 anions, which in oxides usually puts it 0.2 to 0.7 eV under the highest, and with nitrogen can put it further. Its conduction edge passes over up to as many empty levels that are spread over fewer than ten atoms.", "run_times": ["r²SCAN and HSE06 on the channel's crystal (4 atoms): 11 s on 16 vCPUs (Intel Xeon).", "melt, quench and vibrations of the glass with PET-MAD, 6 runs (127 atoms): 2,541 to 2,855 s each on 4 vCPUs (AMD EPYC).", "r²SCAN relaxation of the glass in the DFT code, 6 runs (127 atoms): 111 to 355 s each on 16 vCPUs (AMD EPYC, Intel Xeon).", "levels of the glass in the DFT code, once with HSE06 and twice with dielectric-dependent PBE0, 6 runs (127 atoms): 191 to 591 s each on 16 vCPUs (AMD EPYC, Intel Xeon).", "melt and quench of the insulator on the channel with PET-MAD, 10 runs (306 atoms): 880 to 1,679 s each on 16 vCPUs (AMD EPYC, Intel Xeon).", "r²SCAN relaxation of the stack in the DFT code, 10 runs (396 atoms): 346 to 1,397 s each on 16 vCPUs (AMD EPYC, Intel Xeon)."]}